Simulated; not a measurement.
{"formula": "Cr2TaO6", "space_group": "P-31m", "property": "band gap", "method": {"name": "HSE06, without phonons or spin–orbit coupling", "program": "The DFT code, with its own PAW data", "known_error": "In our tests on 44 magnetic insulators of 3d metals, HSE06 missed the measured gap, mostly an edge of absorption, by 0.7 eV on average, and was usually too wide."}, "notes": ["HSE06 can hold up moments and open a false gap in a compound that is really a metal, as many with one d electron or a mixed valence are.", "HSE06 with spin–orbit coupling isn't set up here for magnets.", "Spin–orbit coupling, which is left out, may change this gap.", "The remaining notes are on the crystal's structure and ground state.", "r²SCAN+U can choose the wrong magnetic order, or give one to a crystal that really has none."], "caution": "The crystal's structure or ground state is in some doubt; see the notes after the results.", "structure": {"cell": {"a": 4.885, "c": 4.405}, "sites": [["Cr", "2c", "1/3", "2/3", 0], ["Ta", "1b", 0, 0, 0.5], ["O", "6k", 0.3352, 0, 0.2412]], "relaxed_in": "r²SCAN+U (U = 1 eV on Cr)", "starting_structure": "a calculated one from the Alexandria database"}, "values": {"band_gap_eV": 0.48, "gap_type": null, "least_direct_gap_eV": null, "band_gap_with_spin_orbit_eV": null, "sizes_of_the_largest_moments_within_atomic_spheres_μB": {"Cr": 2.5}}, "ground_state": {"method": "r²SCAN+U", "program": "dft", "energy_above_hull_meV_per_atom": 50, "band_gap_eV": 0.0, "band_gap_with_spin_orbit_eV": 0.0, "magnetic_order": "ferromagnetic"}, "notes_on_the_results": {"notes": ["By itself the majority spin has a gap of 0.48 eV, and the minority spin one of 3.58.", "The band edges were sought over the whole zone, but the least direct gap wasn't.", "HSE06's state is the lowest that the DFT code found in a search among other orbitals, spin states and valences, in the ground state's cell and magnetic order.", "It lies 12 meV per atom below the state that HSE06 reaches without a search, which has no gap.", "Atoms of Cr whose moments are alike in size in r²SCAN+U, at about 2.15 μB, have from 1.92 to 2.50 μB in it.", "Its electrons have less symmetry than the structure, which wasn't relaxed in that state.", "A distortion would probably widen the gap.", "The search can miss a lower state, and doesn't try orders of the charges or orbitals that need a larger cell.", "The gap is from a k-mesh of 216 points, and changes by under 1% on one of 512.", "The remaining notes are on the crystal's structure and ground state.", "The crystal comes out as a metal with its U, which suits insulators: a U favours moments, and an order of charges or orbitals that would open a gap can be missed."]}, "run_times": {"this_property": ["HSE06 single point (9 atoms, 6×6×6 k-mesh, spin-polarised): 50 s on 16 vCPUs (Intel Xeon).", "HSE06 search for a lower state of the electrons (9 atoms, 6×6×6 k-mesh, spin-polarised): 7.8 min on 16 vCPUs (Intel Xeon).", "HSE06 single point with a search for the band edges (9 atoms, 6×6×6 k-mesh, spin-polarised): 54 s on 16 vCPUs (Intel Xeon).", "HSE06 single point with a search for the band edges, on a denser k-mesh (9 atoms, 8×8×8 k-mesh, spin-polarised): 1.7 min on 16 vCPUs (Intel Xeon).", "Together these used 3.0 vCPU-hours."]}}